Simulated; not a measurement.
{"case": "Ge in place of Si at the interface of C49-TiSi₂(131) on Si(111)", "method": "The results below are calculated by density functional theory, and not measured. Each follows the name of its functional. The learned potential PET-MAD relaxed 311 starting structures. From its lowest, r²SCAN in our DFT code (PAW, 500 eV, Gaussian smearing of 0.1 eV) relaxed 17 to 0.02 eV/Å on a shifted 3×2 k-mesh, and gave the listed sites' values on 6×4. The slab has a dipole correction. Its two ends are held, at the distance that PET-MAD's relaxation or else the clean cell gave, unless r²SCAN's stress across it was over 0.3 GPa and so reset that. HSE06, also in our DFT code, ran on the whole cell at r²SCAN's structures. Its value is its difference from r²SCAN on 3×2, added to r²SCAN's. Taking that on 2×2 instead moves the energies and shifts that are given by up to 0.01 eV. For 5 of HSE06's sites our DFT code warned that a state with a gap or unpaired electrons might lie lower, which wasn't pursued. Band edges are the bulk crystal's in the same functional, placed in the cell by the potential at its atoms. For the lower density, only each region's lowest site, and any undistorted rival of a distorted one, were relaxed again by r²SCAN in a wider cell, with spin where they had it and values on 3×3. The meshes leave a change of under about 0.03 eV between the densities unresolved. A site has spin only where a moment is given. Nothing has spin–orbit coupling.", "check_against_measurements": "This method failed its check against measurements: r²SCAN missed 14 segregation and partition energies at silicides and germanides by 0.46 eV (root mean square), against 0.28 eV for guessing zero, though nearly all of those rest on one study each and about half weren't at equilibrium. Its shifts at the lowest site missed 22 measured changes in the effective barrier, mostly at unknown densities of dopant, by 0.26 eV, against 0.29 eV for guessing no change, and had the right sign for only 11 of the 15 that were 0.1 eV or more. No measurement tested the segregation energy from the semiconductor's interior, which site is lowest, the barriers themselves, or any value in HSE06 or at the lower density.", "numerical_checks": "In 24 cases at contacts, r²SCAN single points in VASP came within 0.08 eV of our DFT code's for one segregation energy each and any shift, and a finer k-mesh moved those by up to 0.04 eV. A longer search found no lower site for that energy but for a form of Se in Si that only a dense sheet can take. A slab thinner by a fifth moved four dopants' energies at one contact by up to 0.07 eV from the semiconductor's interior and 0.13 eV from the metal's.", "limits": "This is one ordered interface at 0 K, with one dopant atom in each cell. It has no steps, dislocations, vacancies, clusters or second phases, which can dominate a real sample, and nothing tests whether so much of the dopant would dissolve.", "interface": "Calculated figures here are r²SCAN's, unless another method is named. C49-TiSi₂ (space group Cmcm, with a = 3.53, b = 13.52 and c = 3.57 Å before straining) is laid with its (131) face on Si(111), and its [1 −1 2] direction along the semiconductor's [1 0 −1]. The semiconductor has r²SCAN's own lattice, and the contact is strained to fit it, by −1.8% along that direction and +1.1% across it, with a shear strain of 1.5%. This orientation was picked because it fits a small cell, and needn't be the one in which a real film grows. The Si ends in a plane of 6 Si. The next plane has 8 Si and 4 Ti, and the one over it 8 Si and 4 Ti. The bonds from the semiconductor to the contact, up to 1.2 times the sum of the covalent radii, are 4 Si–Ti of 2.55 to 3.00 Å and 4 Si–Si of 2.40 to 2.53 Å. The slab has 29 Å of the semiconductor under 16 Å of the contact. The contact's far face is held on the strained crystal's sites, and is bare. Hydrogen closes every bond of the semiconductor's far face. The learned potential PET-MAD searched over where each crystal ends and how the two lie, with single atoms of Ti and Si added or removed, and r²SCAN relaxed 10 of its lowest structures. The lowest of those was taken. Short anneals with that potential then found no lower arrangement of the same atoms. The search may have missed a lower structure, and kept only abrupt ones, so any mixing or further reaction of the two crystals is left out. The structure wasn't compared with a measured one.", "definitions": "The segregation energy is that of the cell with Ge on the lowest site found at the interface, less that with it on the lowest found in one side's interior, both in place of Si. It is negative where the dopant prefers the interface, which reaches from about 4.7 Å under the boundary to 4.5 Å over it. The boundary is the height at which Si, below, meets C49-TiSi₂. The energies in sites count from that lowest site at the interface. Every cell is neutral and has one dopant, so in an interior too the dopants form a sheet. Its carriers can pass to the other side, 1 to 2 nm away, so that reference isn't a bulk crystal's at a set Fermi level. The shift is the doped cell's barrier for electrons less the clean cell's, from the electrostatic potential at the deep atoms of each side, so that it includes any band bending in the first 1 to 2 nm. The barrier for holes changes by as much the other way. A barrier lies between the Fermi level and a band edge of bulk Si, and is negative where the Fermi level is in that band. Ge was also tried in place of Ti or as an interstitial, with DFT only where the potential put that near the lowest. Sites that replace different atoms are compared at the chemical potentials that the crystals Si and TiSi₂ set.", "dopant_density_in_1e14_per_cm2": 1.3, "segregation_energy_eV": {"from the interior of Si": {"r2SCAN": -0.07, "HSE06": -0.05}, "from the interior of C49-TiSi₂": {"r2SCAN": -0.37, "HSE06": -0.35}}, "electron_barrier_shift_eV": {"r2SCAN": -0.01, "HSE06": -0.01}, "lowest_site_at_the_interface": {"relaxed_in": "r2SCAN", "place": "the first atomic layer of Si", "sort": "in place of Si", "height_over_the_boundary_A": -1.2, "neighbours": "3 Si at 2.41 Å and 1 Ti at 2.69 Å", "replaces_atom": 126}, "partition_energy_eV": {"inside C49-TiSi₂ less inside Si": {"r2SCAN": 0.3, "HSE06": 0.3}}, "barriers_eV": {"r2SCAN": {"clean": {"for electrons": 0.68, "for holes": 0.1}, "doped": {"for electrons": 0.67, "for holes": 0.11}}, "HSE06": {"clean": {"for electrons": 0.89, "for holes": 0.26}, "doped": {"for electrons": 0.88, "for holes": 0.27}}}, "at_a_lower_density_in_r2SCAN": {"dopant_density_in_1e14_per_cm2": 0.65, "segregation_energy_eV": {"from the interior of Si": -0.07, "from the interior of C49-TiSi₂": -0.37}, "electron_barrier_shift_eV": 0.0, "neighbours_at_the_interface": "3 Si at 2.41 Å and 1 Ti at 2.69 Å"}, "sites": [{"relaxed_in": "r2SCAN", "place": "the interior of Si", "sort": "in place of Si", "height_over_the_boundary_A": -14.6, "neighbours": "4 Si at 2.39 Å", "replaces_atom": 52, "counts_as_the_interface": false, "energy_eV": {"r2SCAN": 0.07, "HSE06": 0.05}}, {"relaxed_in": "r2SCAN", "place": "the sixth atomic layer of Si", "sort": "in place of Si", "height_over_the_boundary_A": -8.3, "neighbours": "4 Si at 2.39 to 2.40 Å", "replaces_atom": 83, "counts_as_the_interface": false, "energy_eV": {"r2SCAN": 0.06}}, {"relaxed_in": "r2SCAN", "place": "the third atomic layer of Si", "sort": "in place of Si", "height_over_the_boundary_A": -4.3, "neighbours": "4 Si at 2.39 to 2.46 Å", "replaces_atom": 116, "counts_as_the_interface": true, "energy_eV": {"r2SCAN": 0.03, "HSE06": 0.01}, "electron_barrier_shift_eV": {"r2SCAN": -0.01, "HSE06": -0.01}}, {"relaxed_in": "r2SCAN", "place": "the first atomic layer of Si", "sort": "in place of Si", "height_over_the_boundary_A": -1.3, "neighbours": "4 Si at 2.41 to 2.54 Å and 1 Ti at 3.01 Å", "replaces_atom": 110, "counts_as_the_interface": true, "energy_eV": {"r2SCAN": 0.02}, "electron_barrier_shift_eV": {"r2SCAN": -0.01}}, {"relaxed_in": "r2SCAN", "place": "the first atomic layer of Si", "sort": "in place of Si", "height_over_the_boundary_A": -1.3, "neighbours": "3 Si at 2.39 to 2.41 Å and 1 Ti at 2.58 Å", "replaces_atom": 122, "counts_as_the_interface": true, "energy_eV": {"r2SCAN": 0.0, "HSE06": 0.01}, "electron_barrier_shift_eV": {"r2SCAN": -0.01, "HSE06": -0.01}}, {"relaxed_in": "r2SCAN", "place": "the first atomic layer of Si", "sort": "in place of Si", "height_over_the_boundary_A": -1.2, "neighbours": "3 Si at 2.41 Å and 1 Ti at 2.69 Å", "replaces_atom": 126, "counts_as_the_interface": true, "energy_eV": {"r2SCAN": 0.0, "HSE06": 0.0}, "electron_barrier_shift_eV": {"r2SCAN": -0.01, "HSE06": -0.01}}, {"relaxed_in": "r2SCAN", "place": "the first atomic layer of C49-TiSi₂", "sort": "in place of Si", "height_over_the_boundary_A": 1.1, "neighbours": "3 Si at 2.55 to 2.68 Å and 3 Ti at 2.63 to 2.78 Å", "replaces_atom": 132, "counts_as_the_interface": true, "energy_eV": {"r2SCAN": 0.03}, "electron_barrier_shift_eV": {"r2SCAN": 0.0}}, {"relaxed_in": "r2SCAN", "place": "the interior of C49-TiSi₂", "sort": "in place of Si", "height_over_the_boundary_A": 7.7, "neighbours": "2 Si at 2.45 to 2.46 Å and 6 Ti at 2.57 to 2.82 Å", "replaces_atom": 196, "counts_as_the_interface": false, "energy_eV": {"r2SCAN": 0.38}}, {"relaxed_in": "r2SCAN", "place": "the interior of C49-TiSi₂", "sort": "in place of Si", "height_over_the_boundary_A": 7.8, "neighbours": "4 Si at 2.55 to 2.59 Å and 4 Ti at 2.63 to 2.71 Å", "replaces_atom": 198, "counts_as_the_interface": false, "energy_eV": {"r2SCAN": 0.37, "HSE06": 0.35}}], "change_in_an_electrons_potential_energy": {"about": "In r²SCAN, with the dopant on that lowest site: the median over the other atoms in slices of 4 Å, against the deep atoms of Si.", "height_over_the_boundary_A": [-30, -26, -21, -17, -14, -10, -6, -2, 2, 7, 10, 13, 17], "eV": [0.0, 0.0, 0.0, 0.0, 0.0, 0.0, 0.0, 0.02, 0.01, 0.01, 0.01, 0.01, 0.01]}, "structures": {"about": "Cartesian positions in Å, both relaxed in r²SCAN. The doped one has the lowest site at the interface, and began from PET-MAD's relaxed structure. Atoms count from 1.", "cell": [[-7.6993, 0.0, 0.0], [1.9248, -10.0016, 0.0], [0.0, 0.0, 61.5552]], "boundary_z": 38.29, "held_atoms": [1, 2, 8, 9, 15, 16, 22, 23, 29, 30, 36, 37, 43, 44, 45, 46, 47, 48, 187, 188, 189, 190, 191, 192, 217, 218, 219, 220, 221, 222], "clean": ["Si -0.001 -6.665 7.995", "Si -5.775 -5.553 8.755", "Si -5.774 -5.554 11.109", "Si -3.849 -4.443 11.895", "Si -3.848 -4.443 14.252", "Si -1.923 -3.332 15.037", "Si -1.922 -3.332 17.394", "Si -1.926 -3.331 7.995", "Si -0.001 -2.219 8.755", "Si 0.000 -2.220 11.109", "Si -5.774 -1.109 11.895", "Si -5.773 -1.109 14.251", "Si -1.923 -10.000 15.037", "Si -1.922 -10.000 17.394", "Si -3.851 -6.665 7.995", "Si -1.926 -5.553 8.755", "Si -1.924 -5.554 11.109", "Si 0.000 -4.443 11.895", "Si 0.002 -4.443 14.251", "Si -5.773 -3.332 15.037", "Si -5.772 -3.332 17.393", "Si -5.775 -3.331 7.995", "Si -3.851 -2.219 8.755", "Si -3.849 -2.220 11.109", "Si -1.924 -1.109 11.896", "Si -1.923 -1.109 14.252", "Si 1.927 -10.000 15.038", "Si 1.928 -10.000 17.395", "Si 1.924 -9.998 7.995", "Si -3.851 -8.887 8.755", "Si -3.849 -8.888 11.109", "Si -1.924 -7.777 11.895", "Si -1.923 -7.777 14.251", "Si 0.002 -6.666 15.036", "Si 0.003 -6.666 17.393", "Si -1.926 -9.999 7.995", "Si -0.001 -8.887 8.755", "Si 0.000 -8.888 11.109", "Si -5.774 -7.777 11.895", "Si -5.773 -7.777 14.251", "Si -3.848 -6.666 15.037", "Si -3.846 -6.667 17.394", "H -0.001 -6.665 6.500", "H -1.926 -3.330 6.500", "H -3.851 -6.664 6.500", "H -5.775 -3.331 6.500", "H 1.924 -9.999 6.500", "H -1.926 -9.999 6.500", "Si 0.003 -2.222 18.180", "Si 0.004 -2.222 20.537", "Si -5.770 -1.111 21.324", "Si -5.769 -1.111 23.682", "Si -1.919 -10.001 24.466", "Si -1.918 -10.001 26.824", "Si 0.006 -8.893 27.618", "Si 0.006 -8.895 29.979", "Si -5.766 -7.783 30.764", "Si 0.003 -8.889 18.179", "Si 0.004 -8.889 20.536", "Si -5.770 -7.778 21.322", "Si -5.769 -7.778 23.679", "Si -3.845 -6.667 24.466", "Si -3.845 -6.666 26.824", "Si -1.918 -5.554 27.604", "Si -1.917 -5.554 29.959", "Si 0.003 -4.439 30.752", "Si -3.847 -2.221 18.179", "Si -3.846 -2.222 20.535", "Si -1.921 -1.110 21.320", "Si -1.921 -1.111 23.676", "Si 1.928 -10.001 24.462", "Si 0.002 0.000 26.818", "Si -3.848 -8.892 27.601", "Si -3.850 -8.894 29.955", "Si -1.931 -7.778 30.735", "Si -3.846 -8.889 18.181", "Si -3.845 -8.889 20.538", "Si -1.920 -7.778 21.325", "Si -1.919 -7.777 23.683", "Si 0.008 -6.668 24.471", "Si 0.010 -6.669 26.831", "Si -5.766 -5.555 27.622", "Si -5.763 -5.555 29.986", "Si -3.830 -4.438 30.761", "Si -5.772 -5.556 18.177", "Si -5.770 -5.556 20.534", "Si -3.846 -4.445 21.318", "Si -3.845 -4.446 23.674", "Si -1.920 -3.335 24.456", "Si -1.918 -3.336 26.809", "Si 0.006 -2.226 27.592", "Si 0.007 -2.228 29.944", "Si -5.767 -1.122 30.720", "Si -1.921 -5.556 18.179", "Si -1.920 -5.556 20.536", "Si 0.005 -4.446 21.322", "Si 0.007 -4.447 23.679", "Si -5.767 -3.336 24.465", "Si -5.764 -3.336 26.822", "Si -3.837 -2.224 27.603", "Si -3.831 -2.224 29.959", "Si -1.905 -1.123 30.758", "Si -5.770 -7.788 33.127", "Si -3.854 -6.652 33.906", "Si -3.903 -6.689 36.279", "Si -1.950 -5.575 37.093", "Si 0.007 -4.444 33.115", "Si -5.755 -3.335 33.877", "Si -5.786 -3.346 36.238", "Si -3.890 -2.171 37.053", "Si -1.944 -7.780 33.085", "Si -0.020 -6.675 33.853", "Si -0.060 -6.722 36.193", "Si -5.875 -5.585 37.029", "Si -3.820 -4.435 33.125", "Si -1.897 -3.330 33.957", "Si -1.914 -3.309 36.369", "Si 0.056 -2.227 37.164", "Si -5.761 -1.123 33.068", "Si -3.840 -0.012 33.831", "Si -1.936 -9.962 36.165", "Si 0.005 -8.922 37.032", "Si -1.889 -1.117 33.121", "Si -7.656 -0.017 33.910", "Si -5.737 -10.000 36.276", "Si -3.818 -8.893 37.139", "Ti -4.142 -3.458 39.735", "Ti -1.058 -4.261 39.444", "Si -1.122 -6.907 39.541", "Si -4.159 -0.917 39.177", "Si -7.187 -0.156 39.555", "Si -5.681 -7.701 39.475", "Ti -3.443 -0.877 41.830", "Ti -0.305 -1.618 41.628", "Si -0.267 -4.184 41.858", "Si -1.468 -8.237 41.564", "Si -4.550 -7.464 41.687", "Si -5.000 -4.961 41.648", "Ti -0.816 -8.171 44.042", "Ti -5.354 -8.921 43.821", "Si -7.282 -1.511 44.077", "Si -0.793 -5.581 43.731", "Si -3.837 -4.792 43.884", "Si -4.284 -2.286 43.886", "Ti -3.200 -8.528 39.697", "Ti -0.054 -9.269 39.560", "Si -1.963 -1.842 39.566", "Si -3.261 -5.883 39.238", "Si -6.224 -5.092 39.356", "Si -6.692 -2.617 39.425", "Ti -2.472 -5.838 41.818", "Ti 0.650 -6.588 41.524", "Si 0.732 -9.174 41.886", "Si -2.423 -3.238 41.534", "Si -5.503 -2.484 41.699", "Si -4.032 -9.973 41.696", "Ti -1.771 -3.172 44.031", "Ti -6.324 -3.931 43.807", "Si -6.328 -6.514 44.047", "Si -1.753 -0.569 43.748", "Si -2.860 -9.793 43.906", "Si -3.324 -7.278 43.886", "Ti -0.106 -5.492 46.222", "Ti -4.654 -6.237 45.981", "Si -4.651 -8.826 46.272", "Si -0.095 -2.902 45.944", "Si -3.111 -2.116 46.107", "Si -1.643 -9.608 46.103", "Ti -7.094 -2.808 48.412", "Ti -3.942 -3.558 48.177", "Si -3.953 -6.146 48.459", "Si -7.087 -0.218 48.140", "Si -0.476 -9.437 48.313", "Si -0.933 -6.926 48.299", "Ti -6.388 -0.124 50.606", "Ti -3.233 -0.875 50.372", "Si -3.256 -3.481 50.661", "Si -4.458 -7.541 50.327", "Si 0.238 -6.755 50.512", "Si -0.220 -4.249 50.505", "Ti -3.743 -7.435 52.744", "Ti -0.620 -8.188 52.558", "Si -2.566 -0.768 52.875", "Si -3.807 -4.862 52.582", "Si -6.751 -4.078 52.733", "Si -7.208 -1.564 52.727", "Ti -3.010 -4.772 55.021", "Ti 0.145 -5.531 54.774", "Si 0.137 -8.117 55.055", "Si -3.002 -2.185 54.740", "Si -6.012 -1.404 54.901", "Si -4.552 -8.899 54.894", "Ti -1.063 -0.485 46.234", "Ti -5.611 -1.239 45.992", "Si -5.621 -3.829 46.265", "Si 0.877 -7.897 45.940", "Si -2.152 -7.116 46.106", "Si -2.609 -4.609 46.092", "Ti -6.131 -7.806 48.413", "Ti -2.978 -8.558 48.180", "Si -4.915 -1.146 48.461", "Si -6.128 -5.220 48.137", "Si -1.442 -4.439 48.309", "Si -1.895 -1.930 48.301", "Ti -5.425 -5.124 50.606", "Ti -2.271 -5.876 50.370", "Si -2.294 -8.483 50.660", "Si -5.421 -2.540 50.328", "Si -0.726 -1.754 50.511", "Si 0.745 -9.249 50.508", "Ti -4.705 -2.434 52.746", "Ti -1.583 -3.188 52.560", "Si -1.603 -5.770 52.873", "Si -2.844 -9.862 52.582", "Si -5.788 -9.079 52.732", "Si -6.245 -6.565 52.726", "Ti -2.047 -9.773 55.021", "Ti -0.817 -0.530 54.774", "Si -0.825 -3.116 55.055", "Si -2.040 -7.186 54.740", "Si -5.050 -6.405 54.901", "Si -5.515 -3.898 54.894"], "doped": ["Si -0.001 -6.665 7.953", "Si -5.775 -5.553 8.713", "Si -5.775 -5.554 11.068", "Si -3.850 -4.443 11.855", "Si -3.850 -4.443 14.212", "Si -1.925 -3.332 14.998", "Si -1.924 -3.332 17.356", "Si -1.926 -3.331 7.953", "Si -0.001 -2.219 8.713", "Si 0.000 -2.220 11.068", "Si -5.775 -1.109 11.855", "Si -5.775 -1.109 14.212", "Si -1.925 -10.000 14.998", "Si -1.925 -10.000 17.356", "Si -3.851 -6.665 7.953", "Si -1.926 -5.553 8.713", "Si -1.925 -5.553 11.068", "Si -0.001 -4.443 11.855", "Si 0.000 -4.443 14.212", "Si -5.775 -3.332 14.998", "Si -5.774 -3.332 17.355", "Si -5.775 -3.331 7.953", "Si -3.851 -2.219 8.713", "Si -3.850 -2.220 11.068", "Si -1.925 -1.109 11.855", "Si -1.925 -1.109 14.212", "Si 1.925 -10.000 14.999", "Si 1.925 -10.000 17.357", "Si 1.924 -9.998 7.953", "Si -3.851 -8.887 8.712", "Si -3.850 -8.887 11.067", "Si -1.926 -7.777 11.854", "Si -1.925 -7.777 14.211", "Si 0.000 -6.666 14.997", "Si 0.000 -6.666 17.354", "Si -1.926 -9.999 7.953", "Si -0.001 -8.887 8.713", "Si 0.000 -8.887 11.068", "Si -5.775 -7.777 11.855", "Si -5.774 -7.777 14.212", "Si -3.850 -6.666 14.998", "Si -3.849 -6.667 17.355", "H -0.001 -6.665 6.458", "H -1.926 -3.330 6.458", "H -3.851 -6.664 6.458", "H -5.775 -3.331 6.458", "H 1.924 -9.999 6.458", "H -1.926 -9.999 6.458", "Si 0.001 -2.221 18.143", "Si 0.001 -2.222 20.501", "Si -5.773 -1.111 21.288", "Si -5.773 -1.111 23.647", "Si -1.923 -10.000 24.432", "Si -1.923 -9.999 26.790", "Si 0.001 -8.892 27.585", "Si 0.000 -8.893 29.948", "Si -5.772 -7.781 30.735", "Si 0.000 -8.889 18.142", "Si 0.001 -8.888 20.500", "Si -5.774 -7.778 21.286", "Si -5.773 -7.778 23.644", "Si -3.850 -6.666 24.432", "Si -3.850 -6.666 26.791", "Si -1.923 -5.554 27.572", "Si -1.922 -5.553 29.929", "Si -0.003 -4.439 30.724", "Si -3.850 -2.221 18.142", "Si -3.849 -2.221 20.499", "Si -1.925 -1.110 21.284", "Si -1.925 -1.110 23.641", "Si 1.924 -10.001 24.428", "Si -0.002 0.000 26.785", "Si -3.853 -8.891 27.570", "Si -3.856 -8.893 29.925", "Si -1.936 -7.776 30.706", "Si -3.849 -8.889 18.144", "Si -3.848 -8.889 20.502", "Si -1.924 -7.777 21.289", "Si -1.923 -7.777 23.648", "Si 0.003 -6.668 24.437", "Si 0.005 -6.668 26.797", "Si -5.771 -5.555 27.590", "Si -5.769 -5.553 29.956", "Si -3.837 -4.435 30.728", "Si -5.774 -5.556 18.140", "Si -5.774 -5.556 20.497", "Si -3.849 -4.445 21.282", "Si -3.848 -4.446 23.639", "Si -1.924 -3.335 24.421", "Si -1.923 -3.335 26.776", "Si 0.002 -2.226 27.558", "Si 0.004 -2.228 29.910", "Si -5.773 -1.121 30.690", "Si -1.924 -5.556 18.141", "Si -1.923 -5.556 20.499", "Si 0.002 -4.446 21.285", "Si 0.003 -4.446 23.643", "Si -5.771 -3.336 24.429", "Si -5.769 -3.337 26.787", "Si -3.843 -2.224 27.567", "Si -3.838 -2.222 29.923", "Si -1.910 -1.125 30.719", "Si -5.778 -7.786 33.100", "Si -3.861 -6.645 33.872", "Si -3.912 -6.644 36.240", "Si -1.954 -5.570 37.078", "Si -0.001 -4.443 33.088", "Si -5.764 -3.333 33.852", "Si -5.796 -3.337 36.215", "Si -3.893 -2.176 37.033", "Si -1.949 -7.778 33.058", "Si -0.026 -6.673 33.832", "Si -0.068 -6.724 36.174", "Si -5.890 -5.573 37.007", "Si -3.827 -4.429 33.093", "Si -1.905 -3.329 33.933", "Si -1.917 -3.310 36.349", "Si 0.046 -2.225 37.150", "Si -5.768 -1.122 33.039", "Si -3.841 -0.014 33.793", "Si -1.903 -9.984 36.124", "Si 0.003 -8.923 37.019", "Si -1.894 -1.122 33.079", "Si -7.667 -0.019 33.875", "Si -5.767 -10.015 36.237", "Ge -3.817 -8.891 37.097", "Ti -4.137 -3.462 39.730", "Ti -1.054 -4.264 39.438", "Si -1.119 -6.911 39.536", "Si -4.148 -0.925 39.165", "Si -7.192 -0.161 39.556", "Si -5.681 -7.703 39.477", "Ti -3.440 -0.881 41.824", "Ti -0.303 -1.622 41.624", "Si -0.264 -4.187 41.852", "Si -1.465 -8.241 41.557", "Si -4.547 -7.468 41.684", "Si -4.998 -4.964 41.642", "Ti -0.815 -8.174 44.037", "Ti -5.352 -8.924 43.816", "Si -7.280 -1.514 44.073", "Si -0.791 -5.584 43.725", "Si -3.836 -4.795 43.879", "Si -4.282 -2.289 43.882", "Ti -3.196 -8.532 39.692", "Ti -0.053 -9.271 39.552", "Si -1.955 -1.847 39.558", "Si -3.259 -5.886 39.228", "Si -6.218 -5.094 39.341", "Si -6.689 -2.618 39.414", "Ti -2.470 -5.841 41.811", "Ti 0.652 -6.590 41.519", "Si 0.735 -9.178 41.879", "Si -2.419 -3.241 41.528", "Si -5.501 -2.487 41.692", "Si -4.029 -9.977 41.692", "Ti -1.769 -3.175 44.026", "Ti -6.322 -3.933 43.803", "Si -6.326 -6.517 44.042", "Si -1.750 -0.571 43.743", "Si -2.858 -9.797 43.902", "Si -3.322 -7.281 43.882", "Ti -0.104 -5.494 46.218", "Ti -4.653 -6.239 45.977", "Si -4.650 -8.828 46.268", "Si -0.093 -2.904 45.940", "Si -3.109 -2.118 46.103", "Si -1.642 -9.610 46.099", "Ti -7.093 -2.810 48.409", "Ti -3.941 -3.560 48.174", "Si -3.952 -6.148 48.456", "Si -7.086 -0.219 48.137", "Si -0.475 -9.439 48.310", "Si -0.932 -6.927 48.296", "Ti -6.387 -0.125 50.604", "Ti -3.232 -0.876 50.369", "Si -3.255 -3.482 50.659", "Si -4.457 -7.542 50.325", "Si 0.238 -6.757 50.510", "Si -0.219 -4.250 50.504", "Ti -3.743 -7.435 52.743", "Ti -0.620 -8.188 52.556", "Si -2.565 -0.769 52.874", "Si -3.807 -4.863 52.581", "Si -6.751 -4.079 52.732", "Si -7.207 -1.565 52.726", "Ti -3.010 -4.772 55.021", "Ti 0.145 -5.531 54.774", "Si 0.137 -8.117 55.055", "Si -3.002 -2.185 54.740", "Si -6.012 -1.404 54.901", "Si -4.552 -8.899 54.894", "Ti -1.062 -0.488 46.230", "Ti -5.610 -1.242 45.989", "Si -5.619 -3.831 46.262", "Si 0.879 -7.900 45.936", "Si -2.150 -7.118 46.102", "Si -2.608 -4.611 46.088", "Ti -6.130 -7.808 48.410", "Ti -2.977 -8.560 48.177", "Si -4.914 -1.148 48.459", "Si -6.126 -5.222 48.134", "Si -1.441 -4.441 48.306", "Si -1.894 -1.931 48.298", "Ti -5.425 -5.126 50.605", "Ti -2.270 -5.878 50.368", "Si -2.293 -8.484 50.658", "Si -5.420 -2.541 50.326", "Si -0.725 -1.756 50.509", "Si 0.745 -9.250 50.506", "Ti -4.705 -2.434 52.744", "Ti -1.583 -3.189 52.559", "Si -1.603 -5.770 52.872", "Si -2.844 -9.863 52.581", "Si -5.787 -9.080 52.731", "Si -6.244 -6.566 52.725", "Ti -2.047 -9.773 55.021", "Ti -0.817 -0.530 54.774", "Si -0.825 -3.116 55.055", "Si -2.040 -7.186 54.740", "Si -5.050 -6.405 54.901", "Si -5.515 -3.898 54.894"]}, "run_times": ["r²SCAN relaxation in our DFT code, 18 runs (222 to 223 atoms): 244 to 395 s each on 16 vCPUs (AMD EPYC).", "search of the dopant's sites with the learned potential PET-MAD (222 atoms): 1,547 s on 16 vCPUs (AMD EPYC).", "r²SCAN single point in our DFT code, 27 runs (2 to 222 atoms): 3 to 903 s each on 16 vCPUs (AMD EPYC, Intel Xeon).", "HSE06 single point in our DFT code, 12 runs (222 atoms): 232 to 409 s each on 32 vCPUs (AMD EPYC).", "r²SCAN relaxation in our DFT code, 4 runs (444 atoms): 396 to 486 s each on 32 vCPUs (AMD EPYC).", "r²SCAN single point in our DFT code, 4 runs (444 atoms): 325 to 770 s each on 32 vCPUs (AMD EPYC).", "r²SCAN band edges of a bulk crystal in our DFT code, 2 runs (2 atoms): 5 s each on 16 vCPUs (AMD EPYC).", "HSE06 single point in our DFT code (222 atoms): 676 s on 60 vCPUs (Intel Xeon).", "HSE06 band edges of a bulk crystal in our DFT code (2 atoms): 7 s on 16 vCPUs (AMD EPYC)."]}